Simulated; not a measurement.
{"formula": "HoWO4Cl", "space_group": "C2/m", "property": "Seebeck coefficient against doping and temperature", "of": {"carriers": "holes"}, "method": {"name": "Boltzmann equation at a constant relaxation time, on r²SCAN's bands with spin–orbit coupling", "program": "VASP 6.6.1 and BoltzTraP2 26.3.1", "known_error": "In our only tests with gaps over 1 eV in r²SCAN, on three oxides and TiCoSb, whose gaps reach 2.2 eV, it fell short of all 14 measured coefficients, typically by a third."}, "notes": ["The bands are VASP's, with its own PAW files, since our DFT code can't give spin–orbit coupling with the PAW files that we made to hold 4f in the core. So their gap without the coupling can differ from the ground state's.", "BoltzTraP2 interpolated the bands from 502 k-points that symmetry leaves distinct, and misses further points near the edges by about 1 meV.", "Each mass is that of one parabolic band with as many holes and the same conductivity or Seebeck coefficient.", "While one sign of carrier conducts, the coefficient depends on how the relaxation time changes with energy, and not on its length. The second set of values has scattering in proportion to the density of states, which in doped crystals missed measurements by more, nearly always falling short, and sometimes had the wrong sign.", "The highest power factor is sought among the dopings of 10¹⁷ to 10²¹ per cm³ that give the coefficient the carriers' own sign, and leave the Fermi level within 0.5 eV of the gap.", "Doping only moves the Fermi level in the static crystal's bands, which is crude at 10²¹ per cm³. Phonon drag and polarons are left out, and whether the crystal can be so doped or so heated isn't calculated.", "The remaining notes are on the crystal's structure and ground state.", "Ho is calculated as trivalent, with its 4f electrons held in the core, so their moment and levels are left out. Its PAW file is pslibrary's, regenerated with an added f projector that was set by agreement with VASP.", "The gap in r²SCAN is usually too narrow, but the 4f levels that are left out, above all Pr's and Tb's, can really lie inside a wide gap, and make the real one narrower still.", "The ground state's values with spin–orbit coupling are our DFT code's without it, plus the changes that VASP finds in r²SCAN, since our DFT code can't add it with our PAW files that hold 4f electrons in the core."], "caution": "Some of these results are doubtful; see the notes after them.", "values": {"net_doping_per_cm3": [1e+18, 1e+19, 1e+20, 1e+21], "seebeck_coefficient_microvolt_per_K": {"300 K": [718, 520, 320, 110], "600 K": [749, 551, 351, 143], "900 K": [765, 566, 367, 160]}, "seebeck_coefficient_with_scattering_by_density_of_states_microvolt_per_K": {"300 K": [757, 558, 359, 147], "600 K": [784, 586, 386, 174], "900 K": [788, 590, 390, 178]}, "seebeck_coefficient_by_axis_microvolt_per_K": {"best conducting": {"300 K": [719, 520, 321, 111], "600 K": [749, 551, 351, 143], "900 K": [764, 566, 366, 159]}, "second": {"300 K": [650, 451, 251, 37], "600 K": [729, 532, 336, 183], "900 K": [913, 716, 522, 369]}, "third": {"300 K": [654, 456, 256, 52], "600 K": [732, 536, 339, 177], "900 K": [911, 716, 523, 369]}}, "conductivity_over_relaxation_time_1e18_per_ohm_m_s": {"300 K": [0.017, 0.17, 1.7, 16], "600 K": [0.016, 0.16, 1.6, 16], "900 K": [0.015, 0.15, 1.5, 15]}, "conductivity_over_relaxation_time_by_axis_1e18_per_ohm_m_s": {"best conducting": {"300 K": [0.049, 0.49, 4.9, 48], "600 K": [0.048, 0.48, 4.8, 47], "900 K": [0.045, 0.45, 4.5, 44]}, "second": {"300 K": [0.00017, 0.0017, 0.016, 0.088], "600 K": [0.0001, 0.001, 0.01, 0.077], "900 K": [0.00013, 0.0013, 0.013, 0.15]}, "third": {"300 K": [0.00015, 0.0015, 0.014, 0.084], "600 K": [9.7e-05, 0.00097, 0.0095, 0.077], "900 K": [0.00012, 0.0012, 0.012, 0.14]}}, "fermi_level_below_the_valence_band_top_eV": {"300 K": [-0.17, -0.11, -0.05, 0.03], "600 K": [-0.37, -0.25, -0.13, 0.02], "900 K": [-0.57, -0.39, -0.21, 0.0]}, "conductivity_mass_in_electron_masses": {"300 K": [1.7, 1.7, 1.7, 1.7], "600 K": [1.8, 1.8, 1.8, 1.8], "900 K": [1.9, 1.9, 1.9, 1.9]}, "seebeck_mass_in_electron_masses": {"300 K": [5.7, 5.7, 5.6, 4.1], "600 K": [3.6, 3.6, 3.5, 2.9], "900 K": [2.7, 2.7, 2.7, 2.2]}, "highest_power_factor_over_relaxation_time_1e10_W_per_m_K2_s": {"300 K": 26, "600 K": 35, "900 K": 39}, "doping_at_that_power_factor_per_cm3": {"300 K": 4e+20, "600 K": 6e+20, "900 K": 7e+20}, "seebeck_coefficient_at_that_power_factor_microvolt_per_K": {"300 K": 187, "600 K": 187, "900 K": 193}, "gap_of_these_bands_eV": 3.55}, "structure": {"cell": {"a": 10.225, "b": 7.21, "c": 6.825, "beta": 107.63}, "sites": [["Ho", "4i", 0.2231, 0, 0.1132], ["W", "4i", 0.3631, 0, 0.7329], ["O", "4i", 0.297, 0, 0.4638], ["O", "4i", 0.4556, 0, 0.1937], ["O", "8j", 0.201, 0.3087, 0.1556], ["Cl", "4i", 0.0095, 0, 0.7648]], "relaxed_in": "r²SCAN", "starting_structure": "a calculated one from the Materials Project"}, "ground_state": {"method": "r²SCAN", "program": "our DFT code", "energy_above_hull_meV_per_atom": 0, "magnetic_order_without_4f_moments": "none"}, "notes_on_the_results": {"notes": ["The bands have a gap of 3.55 eV, against a gap of 3.60 eV without spin–orbit coupling. The 4f electrons of Ho are held in the core. That leaves out their moments, which would scatter the carriers, and their levels, which may lie in the gap and trap them.", "Within 0.3 eV of their top, the valence bands have maxima at the zone-boundary point k = (0.5, 0.5, 0) (one valley). Here k is in the reciprocal axes of the conventional cell. Valleys with a barrier of under 15 meV between them count as one.", "The values without an axis are for grains of all orientations side by side. In so low a symmetry the axes are the conductivity's principal ones, which are found anew at each doping and temperature. It can conduct under 5% as well along the second and along the third as it does at best, so the coefficient there is of little use."]}, "run_times": {"this_property": ["VASP, r²SCAN single point (14 atoms, 24 k-points, light settings): 1.8 min on 4 vCPUs (AMD EPYC).", "VASP, r²SCAN single point (14 atoms, 105 k-points): 81 s on 16 vCPUs (AMD EPYC).", "VASP, r²SCAN single point with band energies (14 atoms, 48 k-points, bands at 203 k-points): 5.3 min on 16 vCPUs (AMD EPYC).", "VASP, r²SCAN+SOC single point with band energies, 3 runs (14 atoms, 48 k-points): from 23 min (bands at 55 k-points) to 71 min (bands at 222 k-points) on 16 vCPUs, summing to 2.4 h.", "BoltzTraP2, band interpolation and Boltzmann transport (14 atoms, 11 bands, 502 irreducible k-points): 6 s on 4 vCPUs (AMD EPYC).", "BoltzTraP2, band interpolation and search for valleys (14 atoms, 11 bands, 502 irreducible k-points): 3 s on 4 vCPUs (AMD EPYC).", "Together these used 41 vCPU-hours."]}}